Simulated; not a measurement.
{"formula": "BeSiN2", "space_group": "Pna2_1", "property": "band gap", "method": {"name": "HSE06, without phonons or spin–orbit coupling, but for the values that name the coupling", "program": "dft"}, "notes": ["HSE06's band edges were sought on its k-mesh, at points where the ground state's bands lie at or near their edges, and where its own levels pointed to a narrower gap. So a place that symmetry doesn't fix is usually taken from those bands, and is only rough.", "Coordinates of k are in the reciprocal axes of the conventional cell."], "structure": {"cell": {"a": 4.971, "b": 5.741, "c": 4.673}, "sites": [["Be", "4a", 0.083, 0.1252, 0], ["Si", "4a", 0.0851, 0.625, -0.0003], ["N", "4a", 0.0847, 0.1281, 0.3795], ["N", "4a", 0.079, 0.6221, 0.374]], "relaxed_in": "r²SCAN", "starting_structure": "a measured one from the Crystallography Open Database"}, "values": {"band_gap_eV": 6.5, "gap_type": "indirect", "valence_top_at": "Γ", "conduction_bottom_at": "near k = (0, 0.35, 0)", "least_direct_gap_eV": 6.67, "least_direct_gap_at": "near k = (0, 0.28, 0)", "band_gap_with_spin_orbit_eV": 6.5}, "ground_state": {"method": "r²SCAN", "program": "dft", "energy_above_hull_meV_per_atom": 0, "band_gap_eV": 5.8, "magnetic_order": "none"}, "notes_on_the_results": {"notes": ["Spin–orbit coupling doesn't change the gap in r²SCAN on this structure, and so is taken not to change HSE06's."], "on_the_method": {"known_error": "In our tests on 19 crystals other than halides to which it gave over 6 eV, HSE06 missed the measured gap, mostly an edge of absorption, by 0.65 eV on average, and was usually too narrow."}}, "run_times": {"this_property": ["HSE06 single point with band energies (16 atoms, 54 k-points, bands at 3 k-points): 19 s on 16 vCPUs (AMD EPYC).", "r²SCAN+SOC single point with band energies (16 atoms, 72 k-points, with a search for the band edges): 47 s on 16 vCPUs (AMD EPYC).", "Together these used 18 vCPU-minutes.", "Of these, the runs added for a study of the band edges with spin–orbit coupling used 13 vCPU-minutes."]}}